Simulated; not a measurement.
{"formula": "CaPbF6", "space_group": "Fm-3m", "property": "quasiparticle band gap", "method": {"name": "G₀W₀ from r²SCAN, without phonons or spin–orbit coupling, but for the values that name the coupling", "program": "dft", "known_error": "In our tests on nine simple compounds of Tl, Pb or Bi, G₀W₀ from r²SCAN was 0.3 eV too wide on average with spin–orbit coupling."}, "notes": ["For the gap with spin–orbit coupling, each band edge is moved as the coupling moves it in r²SCAN.", "Excitons absorb light below this gap: in our calculations on halides by 0.1 eV in a network with a narrow gap, as in PbI₂, and by 0.5 to 2.3 eV where the gap is wide or the complexes are separate, as in NaCl, LiF and Cs₂TiBr₆.", "The DFT code gives the quasiparticle levels, and our own scripts extrapolate them in plane waves and k-points and interpolate them onto a denser mesh of k-points."], "caution": "Some of these results are doubtful; see the notes after them.", "structure": {"cell": {"a": 8.622}, "sites": [["Ca", "4a", 0, 0, 0], ["Pb", "4b", 0.5, 0.5, 0.5], ["F", "24e", 0.2603, 0, 0]], "relaxed_in": "r²SCAN", "starting_structure": "a calculated one from the Materials Project"}, "values": {"band_gap_eV": 8.39, "gap_type": "direct, or nearly so", "valence_top_at": "Γ", "conduction_bottom_at": "Γ", "least_direct_gap_eV": 8.39, "numerical_error_eV": 0.09, "quasiparticle_weight_at_valence_top": 0.77, "quasiparticle_weight_at_conduction_bottom": 0.85, "gap_between_the_same_states_in_r²SCAN_eV": 4.52, "gap_between_the_same_states_with_bare_exchange_eV": 16.1, "band_gap_with_spin_orbit_eV": 8.41, "least_direct_gap_with_spin_orbit_eV": 8.41}, "ground_state": {"method": "r²SCAN", "program": "dft", "energy_above_hull_meV_per_atom": 8, "band_gap_eV": 4.52, "band_gap_with_spin_orbit_eV": 4.54, "magnetic_order": "none"}, "notes_on_the_results": {"notes": ["Other k-points, in another valley or along a flat band, lie so near an edge in energy that whether the gap is direct is too close to tell. Taken at face value, the valence band is about as high at X as at Γ.", "On 64 k-points, with the screening and the empty bands cut off at 100 eV, G₀W₀'s gap is an unconverged 8.11 eV. Extrapolating the mesh, from 16 and 64 points, changes that by −0.01 eV. Extrapolating the basis, by runs with harder PAW files and cutoffs of up to 260 eV on a coarser mesh, and by a remainder that is fitted to higher cutoffs in small cells, changes it by +0.29 eV. The numerical error is about ±0.09 eV, mostly from the basis.", "Leaving out phonons usually makes so wide a gap wider than the real one, but G₀W₀ itself can fall short here, and the two errors then partly cancel: against measured gaps with the phonons' narrowing removed, G₀W₀ from r²SCAN was 0.3 eV too narrow in MgO and 0.9 in LiF.", "Spin–orbit coupling changes r²SCAN's gap by under 0.02 eV."]}, "run_times": {"this_property": ["G₀W₀@r²SCAN quasiparticle energies with their ground state, 6 runs (8 atoms): from 5 s (4 k-points, 397 bands, 100 eV screening cutoff) to 25 s (4 k-points, 1,562 bands, 260 eV screening cutoff) on 4 vCPUs (Intel Xeon), summing to 84 s.", "r²SCAN single point with band energies (8 atoms, 4×4×4 k-mesh, bands at 4 k-points): 4 s on 4 vCPUs (Intel Xeon).", "r²SCAN+SOC single point with band energies (8 atoms, 4×4×4 k-mesh, with a search for the band edges over many further k-points): 5 s on 16 vCPUs (Intel Xeon).", "Together these used 7.2 vCPU-minutes."]}}